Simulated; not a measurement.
{"material": "amorphous Ni₆₈Si₂₇W₅", "nominal_atomic_percent": {"Ni": 68.0, "Si": 27.0, "W": 5.0}, "how_its_cells_were_made": "The learned potential PET-MAD-S 1.6 cooled 6 melts of about 100 atoms (starting temperature 1800 to 1900 K) at 20 to 63 K/ps, with its pressure corrected to DFT's, to 45% of their starting temperature, and then to 300 K in a few ps. VASP, in r²SCAN at one k-point, without spin, then relaxed each glass's atoms and volume at 0 K. So fast a quench leaves more disorder than a real glass has, and the composition may really crystallise or unmix.", "cell": "Number 5 of 6. One cell's values scatter about the glass's.", "atoms_in_the_cell": {"Ni": 68, "Si": 27, "W": 5}, "structure": {"method": "A learned potential's quench, relaxed in r²SCAN by VASP.", "cubic_cell_side_angstrom": 10.368, "positions_angstrom": {"Ni": [[10.14, 3.16, 5.89], [5.38, 5.48, 8.49], [0.61, 4.61, 9.75], [10.3, 8.02, 1.91], [9.6, 6.21, 8.29], [8.83, 3.46, 0.13], [0.79, 2.68, 3.46], [6.13, 7.44, 0.07], [3.86, 6.34, 6.85], [7.22, 5.51, 4.0], [3.77, 9.33, 3.86], [9.31, 8.0, 5.09], [2.64, 3.85, 0.41], [10.2, 5.1, 1.74], [5.86, 7.9, 7.33], [4.24, 9.84, 7.87], [7.47, 0.78, 2.42], [5.9, 3.05, 7.11], [3.33, 3.11, 4.1], [1.56, 6.71, 8.92], [8.7, 10.35, 5.82], [2.28, 8.14, 7.25], [6.7, 9.45, 9.22], [3.52, 1.3, 9.99], [8.23, 2.09, 7.6], [2.5, 10.1, 5.99], [1.07, 6.36, 3.41], [1.94, 8.66, 0.07], [4.51, 5.45, 0.48], [6.73, 2.86, 1.22], [5.84, 1.21, 8.63], [9.39, 4.22, 3.9], [5.25, 4.3, 2.87], [9.73, 1.37, 1.71], [4.57, 3.35, 9.25], [5.65, 0.83, 0.72], [1.14, 10.26, 2.52], [1.22, 4.99, 7.23], [8.61, 8.08, 9.86], [10.09, 9.87, 0.14], [3.58, 6.11, 2.78], [7.73, 4.59, 7.84], [6.93, 1.46, 5.31], [4.02, 7.78, 1.19], [7.25, 3.02, 3.55], [1.9, 2.87, 8.47], [5.28, 7.17, 4.31], [2.05, 2.17, 6.06], [9.27, 9.81, 3.47], [8.16, 6.75, 1.47], [10.26, 1.82, 9.48], [6.95, 5.11, 0.01], [2.79, 7.19, 4.86], [0.47, 0.72, 4.88], [7.5, 8.01, 3.45], [4.52, 1.04, 5.71], [2.01, 6.24, 0.93], [8.37, 8.25, 7.31], [6.09, 9.51, 4.86], [9.07, 5.69, 5.91], [1.08, 8.77, 4.37], [0.29, 9.27, 6.58], [1.66, 4.64, 4.97], [2.6, 2.0, 2.0], [9.06, 10.26, 8.35], [5.98, 5.32, 6.1], [3.61, 3.9, 6.72], [3.43, 10.13, 1.61]], "Si": [[0.02, 1.28, 7.08], [9.02, 1.7, 4.02], [2.06, 4.43, 2.61], [2.61, 0.94, 4.04], [8.28, 9.18, 1.48], [4.5, 2.92, 1.19], [3.97, 5.22, 4.82], [3.71, 1.76, 7.7], [6.83, 3.14, 9.28], [9.25, 6.46, 3.47], [7.22, 7.26, 5.6], [4.57, 9.54, 10.1], [1.53, 0.74, 0.46], [10.22, 6.62, 0.11], [7.99, 4.52, 2.02], [0.61, 3.07, 1.06], [5.41, 3.19, 4.96], [0.78, 6.86, 5.93], [0.15, 8.44, 8.65], [7.35, 6.66, 8.64], [7.82, 3.68, 5.71], [4.2, 8.58, 5.96], [9.83, 3.77, 8.07], [5.9, 6.42, 2.12], [2.22, 8.13, 2.49], [3.0, 4.95, 8.77], [6.79, 10.22, 7.05]], "W": [[3.89, 7.38, 9.11], [7.99, 1.01, 10.29], [5.17, 1.26, 3.21], [1.71, 0.09, 8.41], [5.75, 9.2, 2.26]]}}, "density": {"method": "The volume that VASP's r²SCAN gave after the learned potential's quench.", "known_error": "Against 31 measured amorphous metals it was 3% high on average, and its root-mean-square error in a change was 9%.", "g_per_cm3": 8.45}, "resistivity": {"method": "Calculated by the Kubo–Greenwood formula, in r²SCAN without spin, by our plane-wave PAW DFT code, at 500 eV on a shifted 3×3×3 mesh. The formula's delta function is broadened to a half-width of 0.1 eV at 1/e of its height. The conductivity is averaged over the axes. The structure is VASP's relaxed one, with no thermal motion, so the temperature enters only by the Fermi function. Spin–orbit coupling, localisation beyond the cell, and a real sample's impurities, voids and surfaces are left out.", "known_error": "It narrowly missed our bar on 93 measured amorphous metals with under 40% of Mn, Fe and Co. It was about 10% low on average, and the root-mean-square error of the logarithm was 26% (32% among films), against 53% for one constant. By a split made afterwards, the 71 that are based on transition metals give 21% against 28%, with 83% of clearly different pairs in the right order, where our bar is 85%. All ten that measure over 300 µΩ cm came out at 0.4 to 0.7 of that. Only one of the 93 held nitrogen, and none was a boride or phosphide of an early transition metal.", "cautions": ["Some of these results are doubtful; see the notes after them."], "at_300_k_microohm_cm": 132.0, "at_other_broadenings_microohm_cm": {"0.05 eV": 133.0, "0.2 eV": 139.0, "0.4 eV": 144.0}, "notes_on_the_results": {"cautions": ["In this cell, Bragg reflections are stronger than in most of our glasses, and such partial order can lower the resistivity.", "In this cell, the program found no broadening at which the conductivity is level at 300 K.", "Among the checked alloys that were calculated at 100 to 200 µΩ cm, one constant did as well as this method (22%), so a small difference from another such alloy may not be real."]}}, "density_of_states": {"method": "Our sums over the same levels, in r²SCAN without spin, by our plane-wave PAW DFT code, each broadened by exp(−x²/s²) with s = 0.15 eV, and counting both spins.", "known_error": "It wasn't checked against measurements. A measured Sommerfeld coefficient is larger than the bare one, by the electrons' coupling to vibrations and spins.", "at_the_fermi_level_per_ev_and_atom": 0.62}, "run_times": ["r²SCAN ground state and Kubo–Greenwood sums in our DFT code (100 atoms): 145 s on 16 vCPUs (AMD EPYC)."]}